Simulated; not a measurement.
{"formula": "Ba2Au3In", "space_group": "Fmmm", "property": "optical response and colour of a metal", "method": {"name": "r²SCAN", "program": "dft", "known_error": "In our tests on 21 metals, its reflectance near 633 nm missed the measured one by 4 percentage points in the median, but by 19 to 28 in copper, TiN and AuAl₂, and in an earlier test by 38 in VN."}, "notes": ["The spectrum is that of independent particles, without local fields or spin–orbit coupling. The free electrons' damping isn't calculated, but taken as 0.1 eV. The transitions between bands are smeared by 0.1 eV, and their lifetimes, which would smooth peaks and dips, are left out.", "A reflectance is a flat surface's at normal incidence, and the colour is that of its mirror reflection in daylight. They and ε are means over polarisations. The film is free-standing and has that mean ε, and the sunlight is AM1.5G. The sphere is far smaller than the wavelength, and a value for a range is a mean over photon energy.", "r²SCAN puts the filled d bands of Au too high, so any transitions from them begin too low, in a true metal by some tenths of an eV.", "The lowest plasmon is taken as the first energy at which ε₁ rises through zero with an ε₂ under 2, or under 5 if that zero is sharp. The strongest peak of energy loss can lie far higher."], "structure": {"cell": {"a": 8.797, "b": 9.794, "c": 16.621}, "sites": [["Ba", "8f", 0.25, 0.25, 0.25], ["Ba", "8g", 0.2397, 0, 0], ["Au", "8i", 0, 0, 0.167], ["Au", "16m", 0, 0.246, 0.4155], ["In", "8i", 0, 0, 0.3337]], "relaxed_in": "r²SCAN", "starting_structure": "a calculated one from the Alexandria database"}, "values": {"unscreened_plasma_energy_of_free_electrons_eV": 3.45, "least_unscreened_plasma_energy_over_polarisations_eV": 2.73, "polarisation_of_plasmon_and_onset": "along c", "lowest_plasmon_eV": 7.1, "interband_onset_eV": null, "reflectance_percent": {"450 nm": 48, "550 nm": 55, "633 nm": 55, "650 nm": 55}, "permittivity_at_633_nm": {"ε1": -6.7, "ε2": 12}, "interband_ε2": {"0.5 eV": 56, "0.75 eV": 30, "1 eV": 19, "1.25 eV": 18, "1.5 eV": 17, "2 eV": 11, "3 eV": 3.6, "5 eV": 6.1}, "plasmonic_quality_−ε1/ε2_at_633_nm": 0.55, "colour_CIELAB": {"L*": 79, "a*": -3, "b*": 7, "C*": 7}, "sunlight_absorbed_by_an_opaque_piece_percent": 42, "daylight_through_a_10_nm_film_percent": 42, "width_of_hyperbolic_range_eV": 0.0, "absorption_of_a_small_sphere_in_water_um2_per_um3": {"400 to 700 nm": 36, "700 to 1350 nm": 8.9}, "mean_interband_ε2_from_800_to_2500_nm": 25}, "ground_state": {"method": "r²SCAN", "program": "dft", "energy_above_hull_meV_per_atom": 58, "magnetic_order": "none"}, "notes_on_the_results": {"notes": ["The free electrons' plasma energy is 3.45 eV (2.7 along a, 3.6 along b and 3.9 along c). The plasmon is given for light polarised along c, where the crystal conducts best. That polarisation's ε₁ first rises through zero at 3.50 eV, but with an ε₂ of 4.1 that is too damped to count as a plasmon. With such a loss a zero counts only if its width is under a fifth of its energy, and this one's width is 1.26 eV. The lowest zero that is sharp, or has little loss, is the plasmon at 7.10 eV. By axis, the lowest plasmons are: 6.42 eV (a zero at 2.00 eV is too damped) along a, 7.11 eV (a zero at 3.23 eV is too damped) along b and 7.10 eV (a zero at 3.50 eV is too damped) along c.", "Up to 8 eV, the mean ε₂ of the transitions between bands has local peaks of 6.5 at 4.4 eV and 2.8 at 7.0 eV. For light polarised along c, the ε₂ of the transitions between bands is already over 1 at 0.3 eV, the lowest energy that is looked at, so no onset is given. A clear window, in which it stays under 1 just above the plasmon, is looked for only where the plasmon lies under 5 eV.", "At 633 nm, by axis, ε is −0.30 + 5.7i along a, −11 + 14i along b and −8.9 + 16i along c. Depending on the polarisation, it reflects 34% along a, 67% along b and 63% along c, a contrast of 33 points.", "Between 0.5 and 5 eV, a small sphere of it in water absorbs with its most prominent peak at 3.00 eV, where its cross-section for each volume is 67 μm² per μm³ and ε is −3.0 + 3.8i for the polarisation that absorbs most. The sphere's plasmon needs ε₁ near −3.5 and a small ε₂.", "From 2.00 eV to 3.49 eV, ε₁ is negative for one polarisation and positive for another, and that is the widest of several such stretches. But to count as hyperbolic it has to be larger in size than ε₂ in both, and no such range is 0.05 eV wide. Within that stretch it comes nearest at 3.14 eV, where ε is 1.3 + 3.3i along a, −0.74 + 3.3i along b and −1.5 + 3.7i along c."]}, "run_times": {"this_property": ["r²SCAN single point with independent-particle optics (12 atoms, 189 k-points, 209 bands, k·p interpolation between the k-points): 2.9 min on 4 vCPUs (AMD EPYC)."]}}